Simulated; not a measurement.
{"formula": "CaSe", "space_group": "Fm-3m", "property": "an insulator's gap by self-consistent GW, with excitons in the screening", "method": {"name": "QSGW with the vertex, starting from the crystal as relaxed in r²SCAN+rVV10", "program": "VASP 6.6.1; our DFT code", "as_run": ["QSGW with the vertex, by VASP on top of our DFT code's G₀W₀, on the structure that r²SCAN+rVV10 relaxed in our DFT code, without spin–orbit coupling or phonons. Starting from HSE06, the levels and orbitals are iterated in both G and the screening, first plainly and then with the attraction between electrons and holes in the screening."], "by_quantity": ["band gap, least direct gap: QSGW with the vertex"], "in_general": "Quasiparticle self-consistent GW, with a vertex that adds the attraction between electrons and holes to its screening, and so removes most of plain QSGW's excess. A like method missed measured gaps by 0.3 eV on average over 101 crystals (Großmann and colleagues, 2025). Spin–orbit coupling and phonons, which both narrow gaps, are left out. Our DFT code calculates the first step and VASP the further cycles. Our own scripts extrapolate the first step in plane waves and k-points, add the cycles' change, corrected for their coarse mesh, and interpolate onto denser bands.", "caveats": ["The vertex's step is from 27 k-points, with 7 filled bands and 52 empty ones. The numerical error is about ±0.12 eV, its largest part from the vertex's bands and cycles."]}, "notes": ["QSGW with the vertex, by VASP on top of our DFT code's G₀W₀, on the structure that r²SCAN+rVV10 relaxed in our DFT code, without spin–orbit coupling or phonons. Starting from HSE06, the levels and orbitals are iterated in both G and the screening, first plainly and then with the attraction between electrons and holes in the screening.", "The attraction between electrons and holes makes the electrons screen more strongly, and that is what narrows the gap."], "structure": {"cell": {"a": 5.909}, "sites": [["Ca", "4a", 0, 0, 0], ["Se", "4b", 0.5, 0.5, 0.5]], "relaxed_in": "r²SCAN+rVV10", "starting_structure": "a measured one from the Crystallography Open Database"}, "values": {"band_gap_by_QSGW_with_the_vertex_in_eV": 4.09, "least_direct_gap_by_QSGW_with_the_vertex_in_eV": 5.05}, "notes_on_the_results": {"notes": ["Band gap by QSGW with the vertex: 4.09 eV, indirect, from Γ to X. The least direct gap is 5.05 eV, at Γ.", "Between the two edge states HSE06 gives a gap of 2.96 eV, one step of GW from it gives 4.12, QSGW gives 4.53 and QSGW with the vertex gives 4.09."], "on_the_method": {"uncertainty_of_the_calculation": {"band gap": "0.12 eV"}}}, "run_times": {"this_calculation": ["Our DFT code, G₀W₀@HSE06 quasiparticle energies with their ground state, 2 runs (2 atoms, 130 bands, 100 eV screening cutoff): 24 s (4×4×4 k-mesh) and 45 s (128 k-points) on 4 vCPUs (Intel Xeon).", "Our DFT code, G₀W₀@r²SCAN quasiparticle energies with their ground state, 4 runs (2 atoms, 2×2×2 k-mesh): from 2 s (130 bands, 100 eV screening cutoff) to 3.7 min (1,734 bands, 600 eV screening cutoff) on 4 vCPUs (Intel Xeon), summing to 5.2 min.", "Our DFT code, r²SCAN+rVV10 single point with band energies (2 atoms, 6×6×6 k-mesh, bands at 3 k-points): 2 s on 4 vCPUs (Intel Xeon)."]}}